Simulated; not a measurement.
{"subject": "A step of wet etching: the Si–H bond of Si(OSiH₃)(SiH₃)(OH)–H, attacked in water by F⁻, with 3 further water molecules", "context": "The cluster is a free molecule that stands for one site of silicon with oxygen, with no lattice to hold it. The etchant is met in ammonium fluoride and buffered HF. Clusters and etchants are crossed systematically, so this needn't be a workable etch, and one step's rate isn't a film's etch rate.", "cluster_smiles": "O[Si:1]([SiH3])(O[SiH3])[H:2]", "etchant_smiles": "[F-:3]", "numbered_atoms": "1 is the centre, 2 leaves it, and 3 or an atom like it attacks. Protons on N, O, S and halogens are free to move, so the names are of the starting forms.", "total_charge": -1, "method": {"search": "A learned potential (OrbMol-v2), with a correction for the solvent that we fitted to DFT, searched at random for the complexes, intermediates and saddles, with protons passing directly or by way of the other molecules. It kept only paths on which the named etchant breaks the named bond, though a water may bind the centre too, and which leave the cluster's other bonds whole. So an attack by another of the molecules, on another bond or on a capping group may be faster. Most of that search ran on a quicker network that we taught to copy the potential, which then refined the lowest. All structures are closed shells, so no path by way of radicals, or of the solid's own electrons and holes, was searched.", "structures_and_vibrations": "B3LYP-D4 in PySCF, in a C-PCM continuum of water with SMD's radii (but at least 2 Å for metals), then converged the lowest candidates, followed each saddle downhill to both its ends by relaxations in short steps, and gave the vibrations, by differences of its forces. Its basis is def2-SVP on H to F, and def2-TZVP on heavier atoms without the main groups' f functions, with diffuse functions on N, chalcogens and halogens. Every structure, vibration and energy here is from DFT or beyond. ", "energies": "Final energies are single points by PySCF, in the def2-TZVPD basis with density fitting, in SMD's continuum of water at 25 °C, with SMD18's radii for Br and I and at least 2 Å for each metal. Elements past Kr have def2's scalar-relativistic core potentials, and there is no other relativity, no spin–orbit coupling and no counterpoise correction. The second continuum is C-PCM, with 1.2 times the van der Waals radii (1.32 Å for H, and at least 2.4 Å for metals) and no surface tensions. The values in a vacuum are on the same structures. There most ions with two or more negative charges don't bind their last electrons, which only the basis holds in. CCSD(T) is a composite estimate of its basis limit in a vacuum, with ωB97M-V's solvation energy added: Hartree–Fock in quadruple zeta, MP2's correlation extrapolated from triple and quadruple zeta (both by PySCF), and Psi4's DLPNO-CCSD(T) less its local MP2 in triple zeta, with its normal cut-offs, but for a tight one on pairs and looser ones on triples. The bases are jun-cc-pV(n+d)Z for H, B to F and Al to Cl, cc-pwCVnZ for the d block, and aug-cc-pwCVnZ less its highest diffuse shell for the heavier p block, with core potentials from Cu on. The d block's outer cores and the heavier p block's d shells are correlated, and other cores are frozen. On 14 small reactions of ours, the local approximation was 0.014 eV (0.6% of their mean size) from canonical CCSD(T) on average, and at most 0.04 eV (3%), and bound every complex a little too weakly.", "charges_and_bond_orders": "Charges, Wiberg's bond orders (both in intrinsic atomic orbitals) and frontier levels are ωB97M-V's in SMD. Atoms are numbered by their lines in that point's own structure, and angles are in degrees.", "free_energies": "A free energy adds to each method's energy the zero-point and thermal terms of a rigid rotor and harmonic oscillator, with Grimme's free-rotor entropy for soft modes, at 1 mol/L. Each state is the lowest arrangement that was found for it, with no symmetry number or entropy of conformers, so values are for one bond. Changes of conformer and of hydrogen bonds, the moves of protons away from an intermediate's centre or within the reactants' and products' complexes, and a metal's uptake of water are all taken to be fast.", "barriers_and_rates": "The barrier is the largest rise in free energy along the path, from the separate reactants, their complex, or any intermediate that is reached before that rise's top. B3LYP-D4, with estimated thermal terms, judges which minima off the path are so reached. But where such a minimum seemed deep enough to raise the barrier, and its way in lay within about 30 kJ/mol of that top, ωB97M-V at 25 °C settles it for all methods. Every method's barrier is along the path that is lowest by ωB97M-V, which needn't be its own lowest. Rates are Eyring's, with no tunnelling or recrossing. The continuum is that of pure water at 25 °C at every temperature, which is a rough stand-in for a hot or concentrated bath, and its own entropy is counted in the energy. Bringing molecules together costs a gas's entropy here, so a barrier from the separate reactants probably grows too fast with temperature, by roughly 15 kJ/mol in 100 K, and these rates give no reliable activation energy."}, "known_errors": "These calculations missed their check against measurements, in every method. On 31 measured rates of molecules in water, ωB97M-V's barriers are 13 kJ/mol (17%) off on average, which is over a hundredfold in rate. It orders 49 of 53 clearly different pairs of molecules' rates rightly, but its differences are about as far off as the measured ones are large. Against 19 etch rates of Si, Ge and their compounds, each taken as one site's barrier, it's 27 kJ/mol (30%) off, and orders only 16 of 21 clear pairs rightly, so it doesn't predict selectivities. Its 22 activation energies are 30 kJ/mol (51%) too low on average. No molecule tested an oxidation, fluoride's attack on Si, or any bond of Si or Ge but Si–O, and nothing tested HfO₂, ZrO₂, a low-k film or any III–V compound but AlN. For Si–Si and Si–H bonds, ωB97M-V's barriers are 4 kJ/mol (5%) off on average against five etch rates of silicon, in baths with no oxidant. In our own tests, three new searches in place of the one, with an earlier and less thorough way of following them up, moved 102 barriers by 4 kJ/mol (6%) on average, 13 of them by over 10, and by at most 26. Converging and vibrating the structures again in a triple-zeta basis on every atom moved 21 smaller cases' barriers by 1.2 kJ/mol (1.4%) on average, and by at most 4. The forces leave out the grid's response. Adding it, on a finer grid, moved 34 structures' free energies by 0.3 kJ/mol on average (0.4% of a typical barrier), and by at most 3.", "separate_reactants": {"about": "The zero of every level is the cluster alone at 1 mol/L, and the etchant together with its waters at 1 mol/L, each in the continuum.", "cluster": {"centre": "Si2", "centre's_charge": 1.25, "centre's_neighbours": [{"atoms": "Si2–H7", "group": "H, which leaves", "length_ang": 1.478, "bond_order": 0.89, "charge": -0.18}, {"atoms": "Si2–O1", "group": "OH", "length_ang": 1.656, "bond_order": 0.76, "charge": -0.91, "hydrogen_bonds_accepted": 0, "angle_from_the_leaving_atom": 104}, {"atoms": "Si2–Si3", "group": "SiH₃", "length_ang": 2.353, "bond_order": 0.93, "charge": 0.3, "angle_from_the_leaving_atom": 114}, {"atoms": "Si2–O4", "group": "O(Si)", "length_ang": 1.643, "bond_order": 0.72, "charge": -1.02, "hydrogen_bonds_accepted": 0, "angle_from_the_leaving_atom": 107}], "highest_filled_eV": -9.76, "lowest_empty_eV": 0.851}, "etchant_with_its_waters": {"molecules": "F⁻ + 3 H₂O", "highest_filled_eV": -11.043, "imaginary_modes_counted_as_real_per_cm": ["44i"]}}, "mechanism": "associative: the centre takes a new group, and the bond breaks afterwards", "lowest_path_found": [{"point": "the reactants' complex", "molecules": "Si₃H₈O₂ + F⁻ + 3 H₂O", "free_energy_at_25_C_kJ_per_mol": {"ωB97M-V": 25.1, "PBE0-D3(BJ)": 23.1, "r²SCAN-D4": 18.3, "LC-ωPBE-D3(BJ)": 29.4, "CCSD(T)": 28.7, "ωB97M-V in C-PCM": 21.6}, "energy_without_thermal_terms_by_ωB97M-V_kJ_per_mol": -45.8, "centre": "Si2", "centre's_charge": 1.21, "centre's_neighbours": [{"atoms": "Si2–H6", "group": "H, which leaves", "length_ang": 1.483, "bond_order": 0.87, "charge": -0.2}, {"atoms": "Si2–O1", "group": "OH", "length_ang": 1.633, "bond_order": 0.82, "charge": -0.95, "hydrogen_bonds_accepted": 0, "angle_from_the_leaving_atom": 112}, {"atoms": "Si2–Si3", "group": "SiH₃", "length_ang": 2.349, "bond_order": 0.94, "charge": 0.33, "angle_from_the_leaving_atom": 113}, {"atoms": "Si2–O4", "group": "O(Si)", "length_ang": 1.663, "bond_order": 0.69, "charge": -1.01, "hydrogen_bonds_accepted": 1, "angle_from_the_leaving_atom": 104}], "imaginary_modes_counted_as_real_per_cm": ["19i"]}, {"point": "saddle 1", "what": "Between the two ends of its descents, Si2–F7 forms.", "unstable_mode_per_cm": "67i", "that_mode_mostly_changes": ["Si2–F7"], "free_energy_at_25_C_kJ_per_mol": {"ωB97M-V": 34.8, "PBE0-D3(BJ)": 41.2, "r²SCAN-D4": 31.6, "LC-ωPBE-D3(BJ)": 45.7, "CCSD(T)": 43.1, "ωB97M-V in C-PCM": 29.0}, "energy_without_thermal_terms_by_ωB97M-V_kJ_per_mol": -40.3, "centre": "Si2", "centre's_charge": 1.24, "centre's_neighbours": [{"atoms": "Si2–H6", "group": "H, which leaves", "length_ang": 1.478, "bond_order": 0.86, "charge": -0.21}, {"atoms": "Si2–O1", "group": "OH", "length_ang": 1.666, "bond_order": 0.73, "charge": -0.93, "hydrogen_bonds_accepted": 0, "angle_from_the_leaving_atom": 116}, {"atoms": "Si2–Si3", "group": "SiH₃", "length_ang": 2.339, "bond_order": 0.92, "charge": 0.31, "angle_from_the_leaving_atom": 119}, {"atoms": "Si2–O4", "group": "O(Si)", "length_ang": 1.699, "bond_order": 0.63, "charge": -1.04, "hydrogen_bonds_accepted": 0, "angle_from_the_leaving_atom": 99}, {"atoms": "Si2–F7", "group": "F", "length_ang": 2.267, "bond_order": 0.18, "charge": -0.67, "hydrogen_bonds_accepted": 2, "angle_from_the_leaving_atom": 78}]}, {"point": "intermediate 1", "what": "an adduct", "molecules": "Si₃H₈O₂F⁻ + 3 H₂O", "free_energy_at_25_C_kJ_per_mol": {"ωB97M-V": 21.8, "PBE0-D3(BJ)": 26.8, "r²SCAN-D4": 20.5, "LC-ωPBE-D3(BJ)": 30.1, "CCSD(T)": 26.5, "ωB97M-V in C-PCM": 16.7}, "energy_without_thermal_terms_by_ωB97M-V_kJ_per_mol": -53.9, "centre": "Si2", "centre's_charge": 1.28, "centre's_neighbours": [{"atoms": "Si2–H6", "group": "H, which leaves", "length_ang": 1.494, "bond_order": 0.83, "charge": -0.23}, {"atoms": "Si2–O1", "group": "OH", "length_ang": 1.703, "bond_order": 0.67, "charge": -0.88, "hydrogen_bonds_accepted": 1, "angle_from_the_leaving_atom": 119}, {"atoms": "Si2–Si3", "group": "SiH₃", "length_ang": 2.357, "bond_order": 0.9, "charge": 0.27, "angle_from_the_leaving_atom": 121}, {"atoms": "Si2–O4", "group": "O(Si)", "length_ang": 1.822, "bond_order": 0.48, "charge": -1.03, "hydrogen_bonds_accepted": 1, "angle_from_the_leaving_atom": 91}, {"atoms": "Si2–F7", "group": "F", "length_ang": 1.759, "bond_order": 0.44, "charge": -0.68, "hydrogen_bonds_accepted": 0, "angle_from_the_leaving_atom": 89}]}, {"point": "saddle 2", "what": "Between the two ends of its descents, Si2–H6 breaks, H11 moves from O1 to O9 and H21 moves from O9 to H6.", "unstable_mode_per_cm": "1226i", "that_mode_mostly_changes": ["H6–H21", "O9–H21"], "free_energy_at_25_C_kJ_per_mol": {"ωB97M-V": 67.0, "PBE0-D3(BJ)": 61.9, "r²SCAN-D4": 47.6, "LC-ωPBE-D3(BJ)": 76.1, "CCSD(T)": 77.5, "ωB97M-V in C-PCM": 59.2}, "energy_without_thermal_terms_by_ωB97M-V_kJ_per_mol": 8.5, "centre": "Si2", "centre's_charge": 1.5, "centre's_neighbours": [{"atoms": "Si2–H6", "group": "H₂, which leaves", "length_ang": 2.239, "bond_order": 0.16, "charge": -0.37}, {"atoms": "Si2–O1", "group": "OH", "length_ang": 1.649, "bond_order": 0.75, "charge": -0.9, "hydrogen_bonds_accepted": 1, "angle_from_the_leaving_atom": 85}, {"atoms": "Si2–Si3", "group": "SiH₃", "length_ang": 2.322, "bond_order": 0.92, "charge": 0.32, "angle_from_the_leaving_atom": 70}, {"atoms": "Si2–O4", "group": "O(Si)", "length_ang": 1.647, "bond_order": 0.71, "charge": -1.01, "hydrogen_bonds_accepted": 0, "angle_from_the_leaving_atom": 82}, {"atoms": "Si2–F7", "group": "F", "length_ang": 1.651, "bond_order": 0.56, "charge": -0.61, "hydrogen_bonds_accepted": 0, "angle_from_the_leaving_atom": 175}], "other_changing_bonds": [{"atoms": "H6–H21", "length_ang": 1.05, "bond_order": 0.43}, {"atoms": "O9–H21", "length_ang": 1.199, "bond_order": 0.44}]}, {"point": "the products' complex", "molecules": "Si₃H₆O₂F⁻ + H₂ + 3 H₂O", "free_energy_at_25_C_kJ_per_mol": {"ωB97M-V": -71.3, "PBE0-D3(BJ)": -62.5, "r²SCAN-D4": -78.2, "LC-ωPBE-D3(BJ)": -62.3, "CCSD(T)": -73.3, "ωB97M-V in C-PCM": -73.6}, "energy_without_thermal_terms_by_ωB97M-V_kJ_per_mol": -105.5, "centre": "Si2", "centre's_charge": 1.55, "centre's_neighbours": [{"atoms": "Si2–H6", "group": "H₂, which leaves", "length_ang": 4.056, "bond_order": 0, "charge": 0.0}, {"atoms": "Si2–O1", "group": "O", "length_ang": 1.584, "bond_order": 0.97, "charge": -1.04, "hydrogen_bonds_accepted": 3}, {"atoms": "Si2–Si3", "group": "SiH₃", "length_ang": 2.343, "bond_order": 0.89, "charge": 0.28}, {"atoms": "Si2–O4", "group": "O(Si)", "length_ang": 1.647, "bond_order": 0.7, "charge": -1.02, "hydrogen_bonds_accepted": 0}, {"atoms": "Si2–F7", "group": "F", "length_ang": 1.644, "bond_order": 0.57, "charge": -0.6, "hydrogen_bonds_accepted": 0}]}], "barrier": {"at_25_C_kJ_per_mol": {"ωB97M-V": 67.0, "PBE0-D3(BJ)": 61.9, "r²SCAN-D4": 47.6, "LC-ωPBE-D3(BJ)": 76.1, "CCSD(T)": 77.5, "ωB97M-V in C-PCM": 59.2}, "range_over_the_methods_kJ_per_mol": 29.9, "that_range_as_percent_of_ωB97M-V's_barrier": 45, "by_ωB97M-V_it_runs": "from the separate reactants to saddle 2", "its_parts_by_ωB97M-V_kJ_per_mol": {"energy_in_a_vacuum": -76.1, "the_continuum": 84.7, "zero_point_energy": -2.9, "thermal_enthalpy": -5.0, "minus_T_times_entropy": 66.4}, "the_same_rise_by_the_structures'_B3LYP-D4_kJ_per_mol": 82.8}, "rates": [{"celsius": 25, "barrier_by_ωB97M-V_kJ_per_mol": 67.0, "log10_of_the_rate_per_second_with_1_mol_per_L_of_etchant": {"ωB97M-V": 1.0, "PBE0-D3(BJ)": 1.9, "r²SCAN-D4": 4.5, "LC-ωPBE-D3(BJ)": -0.5, "CCSD(T)": -0.8, "ωB97M-V in C-PCM": 2.4}, "log10_of_the_dilute_rate_constant_from_the_separate_reactants_by_ωB97M-V_L_per_mol_s": 1.0}, {"celsius": 80, "barrier_by_ωB97M-V_kJ_per_mol": 78.5, "log10_of_the_rate_per_second_with_1_mol_per_L_of_etchant": {"ωB97M-V": 1.3, "PBE0-D3(BJ)": 2.0, "r²SCAN-D4": 4.1, "LC-ωPBE-D3(BJ)": -0.1, "CCSD(T)": -0.3, "ωB97M-V in C-PCM": 2.4}}], "net_reaction": {"about": "That bond's reaction with the neutral reagent, between separate molecules in the continuum with no explicit water, each at 1 mol/L but for water, which is pure. Against eight measured equilibria, ωB97M-V's net reactions are 28 kJ/mol (109%) too favourable for the four in which HF replaces a borate's OH, and 6 (47%) off on average for the rest. Against the NBS tables (Wagman et al., J. Phys. Chem. Ref. Data 11, Suppl. 2, 1982), ωB97M-V in SMD hydrates a lone HF 14 kJ/mol (43%) too weakly, and a water 4 kJ/mol (16%) too strongly, which by itself makes the side with HF too high.", "smiles": "F + O[SiH]([SiH3])O[SiH3] >> O[Si](F)([SiH3])O[SiH3] + [H][H]", "free_energy_at_25_C_kJ_per_mol": {"ωB97M-V": -127.2, "PBE0-D3(BJ)": -116.9, "r²SCAN-D4": -134.1, "LC-ωPBE-D3(BJ)": -120.7, "CCSD(T)": -125.9, "ωB97M-V in C-PCM": -132.3}, "energy_without_thermal_terms_by_ωB97M-V_kJ_per_mol": -122.3}, "other_saddles_or_held_points": {"about": "These are the structures' own B3LYP-D4 energies, with no thermal terms, above the reactants' complex. None is on the paths above.", "list": [{"between": ["intermediate 1", "an intermediate with the bond broken and a new group on the centre"], "is_a_saddle": false, "energy_kJ_per_mol": 73.0, "changing_bonds_ang": ["Si–H 3.02"]}, {"between": ["the products' complex", "an intermediate with the bond broken and a new group on the centre"], "is_a_saddle": true, "energy_kJ_per_mol": 91.8, "changing_bonds_ang": ["H–H 2.35"]}]}, "starts_in_the_search": 9334, "series": ["Si(SiH₃)(OH)R–H, in which what changes is the group R on the centre", "Si(OSiH₃)(SiH₃)(OH)–H with each etchant"], "structures_ang": {"the separate cluster": ["O -1.213 -0.169 -2.061", "Si 0.010 -0.649 -1.052", "Si -0.849 -1.647 0.899", "O 0.959 0.625 -0.632", "Si 1.264 1.883 0.386", "H -1.956 0.335 -1.693", "H 0.828 -1.554 -1.887", "H -1.585 -2.894 0.562", "H -1.786 -0.712 1.577", "H 0.251 -1.982 1.843", "H 0.711 3.131 -0.191", "H 2.731 2.011 0.545", "H 0.635 1.622 1.704"], "the reactants' complex": ["O 1.391 -0.777 1.048", "Si 1.422 0.212 -0.251", "Si 3.299 1.606 -0.024", "O 0.047 1.145 -0.334", "Si -0.711 2.359 0.497", "H 1.422 -0.556 -1.520", "F -0.347 -2.568 1.152", "O -2.525 -1.157 1.042", "O -0.645 -3.007 -1.461", "O -2.070 -0.502 -1.601", "H 0.690 -1.519 1.099", "H 3.226 2.371 1.250", "H 4.553 0.806 -0.020", "H 3.368 2.579 -1.148", "H 0.204 3.521 0.615", "H -1.092 1.895 1.852", "H -1.919 2.737 -0.268", "H -3.278 -1.732 1.242", "H -1.716 -1.735 1.141", "H -0.499 -2.918 -0.487", "H -1.117 -2.178 -1.683", "H -2.352 -0.721 -0.679", "H -1.351 0.139 -1.462"], "saddle 1": ["O -1.005 0.308 0.552", "Si 0.567 0.858 0.547", "Si 1.249 1.979 -1.389", "O 0.412 2.095 1.701", "Si -0.661 3.289 2.021", "H 1.546 0.010 1.258", "F 0.951 -0.771 -0.982", "O 1.173 -3.033 0.266", "O -1.498 -1.425 -1.634", "O -1.358 -3.911 -0.305", "H -1.271 -0.313 -0.161", "H 0.360 1.676 -2.545", "H 2.639 1.607 -1.775", "H 1.245 3.466 -1.234", "H -1.197 3.880 0.766", "H -1.805 2.783 2.823", "H 0.028 4.350 2.796", "H 1.153 -2.161 -0.221", "H 1.871 -3.550 -0.161", "H -0.526 -1.240 -1.588", "H -1.583 -2.311 -1.218", "H -1.858 -3.915 0.525", "H -0.432 -3.670 -0.044"], "intermediate 1": ["O -1.523 -0.503 0.867", "Si -0.426 -1.389 -0.087", "Si 1.892 -1.045 0.167", "O -0.539 -0.149 -1.417", "Si -0.861 -0.379 -3.004", "H -0.963 -2.443 -1.000", "F -0.351 -2.583 1.202", "O 0.069 2.363 -0.608", "O -0.491 0.265 3.280", "O 1.049 2.268 2.015", "H -1.827 0.304 0.425", "H 2.327 -1.032 1.594", "H 2.637 -2.174 -0.472", "H 2.420 0.200 -0.461", "H 0.138 -1.279 -3.646", "H -2.206 -0.979 -3.215", "H -0.815 0.936 -3.692", "H -0.768 2.851 -0.629", "H -0.163 1.451 -0.925", "H 0.079 -0.460 3.581", "H -0.901 -0.070 2.445", "H 0.686 2.277 1.100", "H 0.537 1.572 2.481"], "saddle 2": ["O 1.504 0.361 0.080", "Si 0.825 -0.564 -1.105", "Si 0.351 0.398 -3.165", "O -0.260 -1.666 -0.538", "Si -1.818 -1.667 0.017", "H -0.933 0.806 -0.906", "F 2.105 -1.572 -1.380", "O 1.738 -0.935 2.548", "O -0.335 2.090 0.830", "O -0.200 1.008 3.358", "H 0.933 1.111 0.425", "H 0.477 1.874 -3.064", "H 1.252 -0.052 -4.270", "H -1.039 0.051 -3.557", "H -2.773 -1.290 -1.051", "H -1.976 -0.770 1.183", "H -2.097 -3.063 0.437", "H 1.321 -1.802 2.431", "H 1.738 -0.537 1.648", "H -0.243 3.004 0.518", "H -0.737 1.457 -0.106", "H -0.287 1.462 2.486", "H 0.452 0.297 3.182"], "the products' complex": ["O -0.925 0.376 0.882", "Si -0.461 1.187 -0.398", "Si -1.421 0.451 -2.405", "O 1.176 1.253 -0.573", "Si 2.627 0.796 0.054", "H 1.857 -1.560 -2.278", "F -0.878 2.770 -0.260", "O -0.104 -2.197 1.043", "O 0.401 0.829 3.171", "O -3.430 -0.566 0.992", "H -0.394 -1.249 0.973", "H -1.363 -1.032 -2.493", "H -0.721 1.011 -3.593", "H -2.851 0.857 -2.483", "H 3.124 1.838 0.986", "H 2.504 -0.491 0.781", "H 3.587 0.642 -1.064", "H 1.341 -1.769 -1.759", "H 0.863 -2.149 1.068", "H 1.007 0.078 3.246", "H -0.103 0.657 2.328", "H -2.497 -0.216 0.953", "H -3.340 -1.516 0.828"]}, "run_times": ["search by a learned potential (OrbMol-v2) plus a model of solvation, 4 runs (10 to 23 atoms): 94 to 1,351 s each on 16 vCPUs (AMD EPYC, Intel Xeon).", "convergence of saddles, with the descents to their ends, by B3LYP-D4 in C-PCM water, in PySCF, 4 runs (23 atoms): 498 to 583 s each on 8 vCPUs (AMD EPYC, Intel Xeon).", "relaxation of the lowest candidates by B3LYP-D4 in C-PCM water, in PySCF, 3 runs (23 atoms): 249 to 380 s each on 8 vCPUs (AMD EPYC, Intel Xeon).", "vibrations by B3LYP-D4 in C-PCM water, in PySCF, 6 runs (13 to 23 atoms): 105 to 479 s each on 16 vCPUs (AMD EPYC, Intel Xeon).", "relaxation of the lowest candidates by B3LYP-D4 in C-PCM water, in PySCF, 5 runs (2 to 13 atoms): 12 to 179 s each on 4 vCPUs (AMD EPYC, Intel Xeon).", "vibrations by B3LYP-D4 in C-PCM water, in PySCF, 4 runs (2 to 13 atoms): 4 to 256 s each on 4 vCPUs (AMD EPYC, Intel Xeon).", "search by a learned potential (OrbMol-v2) plus a model of solvation, 2 runs (2 atoms): 11 to 13 s each on 4 vCPUs (AMD EPYC).", "def2-TZVPD single points in PySCF, in four functionals in SMD water, and in ωB97M-V also in C-PCM and a vacuum, 10 runs (2 to 23 atoms): 5 to 634 s each on 4 vCPUs (AMD EPYC, Intel Xeon)."]}